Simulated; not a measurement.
{"reaction": "WOF4 → WOF3 + F", "what": "Loss of F from tetrafluorooxotungsten as a radical, in the gas", "about": "Each species is calculated as one uncharged molecule in vacuum, in its lowest form found, whatever its form in a real solid, liquid or vapour. Molecules are chosen to fill series, and some have never been made.", "series": ["Loss of X from W(O)X4 as a radical, in the gas"], "method": {"program": "The DFT code, in Gaussian basis sets, with all electrons and scalar relativity (X2C).", "structures": "Shapes, conformers and spins were searched with the learned potential OrbMol-v2. The lowest few of each spin were then relaxed in PBE0-D3(BJ), which also gave the harmonic vibrations. That used x2c-TZVPPall on C and H, and the energies' basis on other atoms.", "energies": "Single points on those structures, each with a search for lower electronic states, in x2c-TZVPPall (quadruple zeta from K on) with added diffuse functions, and with no counterpoise correction. Open shells are unrestricted, and so is a singlet where that lowers it. Each species has the spin that is lowest in ωB97M-V, which is the main method. ωB97M(2) is a double hybrid. Its second-order term can fail badly for a partly filled d shell, above all in the first row.", "CCSD(T)": "On restricted Hartree–Fock orbitals, in x2c-TZVPPall, plus MP2's change on going to x2c-QZVPPall with added diffuse functions. Hf to Hg instead have cc-pwCVTZ-PP and cc-pwCVQZ-PP, with core potentials. The valence is correlated, with any shells just under it, and the rest is frozen. It isn't extrapolated to a complete basis.", "thermal_terms": "An ideal gas at 1 bar, of rigid rotors with PBE0-D3(BJ)'s unscaled harmonic vibrations. The entropy of modes under about 100 cm⁻¹ is damped by Grimme's formula. Only one conformer counts, so entropies and free energies of floppy molecules are rough. All the methods share these terms, and the spin–orbit shift.", "charges_and_bond_orders": "Intrinsic charges and spin populations come from the DFT code's own form of intrinsic atomic orbitals, and bond orders are Wiberg–Mayer indices in similar orbitals.", "spin_orbit_coupling": "Its shift is that of self-consistent two-component PBE0, in a triple-zeta basis with spin–orbit core potentials on heavy atoms. A light degenerate radical has its first-order lowering instead, and a free F, Cl or Br atom has its hydride's shift plus that lowering (an atom's from the DFT code's built-in PBE atom)."}, "check_against_measurements": "On 30 measured transition metals' bond enthalpies (nearly all to F, Cl or methyl, and none of them to Zr or Hf), ωB97M-V is off by a mean of 18 kJ/mol (4.8%), and passes the marks that were set beforehand. Its changes between like molecules are 23% off, and 47 of the 49 clear ones have the right sign. The other methods' mean errors are PBE0-D3(BJ) 3.7%, r²SCAN-D4 6.2%, ωB97M(2) 5.3%, CCSD(T) 3.8% on 25. CCSD(T)'s leaves out 1 case with a free Cu atom or opposed spins, withheld by a rule made after this check showed that such values can be far off.", "check_of_the_search": "Of 139 random reactions that were searched again, with 2.5 times the effort and other random starts, 0 of 263 species and 2 of 32 saddles came out over 4 kJ/mol lower. The largest fall in a barrier was 41 kJ/mol (13%). The reaction enthalpies moved by a mean of 0.1 kJ/mol (0.04%). That leaves out 1 whose repeat hadn't ended.", "products_less_reactants": {"enthalpy_at_298_K_kJ_per_mol": {"ωB97M-V": 528.2, "PBE0-D3(BJ)": 526.1, "r²SCAN-D4": 553.6, "ωB97M(2)": 537.4, "CCSD(T)": 538.3}, "agreement": "The 5 values agree on its sign. They span 28 kJ/mol, or 5% of ωB97M-V's.", "its_parts_kJ_per_mol": {"ωB97M-V electronic energy": 537.3, "spin–orbit shift": -4.5, "PBE0-D3(BJ) zero-point energy": -9.6, "heating to 298 K": 5.0}, "PBE0-D3(BJ)_entropy_at_298_K_J_per_mol_K": 166, "ωB97M-V_Gibbs_energy_at_1_bar_kJ_per_mol": {"298 K": 479, "500 K": 445, "700 K": 412}, "D3(BJ)_dispersion's_part_of_PBE0's_value_kJ_per_mol": 2.4}, "the_broken_bond_in_PBE0-D3(BJ)": {"ligand": "F", "distances_Å": {"W–F": 1.843}, "bond_order": 0.77, "relaxed_force_constant_N_per_m": 486, "ligand's_intrinsic_charge_e": -0.45, "ligand's_Bader_charge_e": -0.62, "electronic_energy_to_part_the_unrelaxed_fragments_kJ_per_mol": 599, "their_relaxation_afterwards_kJ_per_mol": {"the rest": -63, "the ligand": 0}}, "ceilings_on_the_rate": {"method": "A rough ceiling, as no path was searched: the equilibrium constant, times the rate at which the two products would rejoin if every collision of hard spheres 5 Å across did so, and at most kT/h. A barrier to rejoining, a change of spin or the need to line up makes the real rate lower, perhaps by powers of ten. It's the forward rate alone, in the high-pressure limit, so a small molecule at a reactor's pressure can be far slower, and a surface far faster. The rates aren't checked against measurements, and an error of 10 kJ/mol changes one 8-fold at 300 °C. The methods share their entropies, whose error can be tenfold too, and isn't in the spread.", "200 °C": {"log10_of_the_rate_per_s": {"ωB97M-V": -39.7, "PBE0-D3(BJ)": -39.5, "r²SCAN-D4": -42.5, "ωB97M(2)": -40.7, "CCSD(T)": -40.8}, "spread_across_methods_in_powers_of_ten": 3.0, "in_ωB97M-V": {"set_by": "the products' parting", "ΔH_kJ_per_mol": 529, "log10_of_the_prefactor_of_exp(−ΔH/RT)_per_s": 18.7}}, "300 °C": {"log10_of_the_rate_per_s": {"ωB97M-V": -29.6, "PBE0-D3(BJ)": -29.4, "r²SCAN-D4": -31.9, "ωB97M(2)": -30.4, "CCSD(T)": -30.5}, "spread_across_methods_in_powers_of_ten": 2.5, "in_ωB97M-V": {"set_by": "the products' parting", "ΔH_kJ_per_mol": 529, "log10_of_the_prefactor_of_exp(−ΔH/RT)_per_s": 18.7}}, "400 °C": {"log10_of_the_rate_per_s": {"ωB97M-V": -22.5, "PBE0-D3(BJ)": -22.3, "r²SCAN-D4": -24.4, "ωB97M(2)": -23.2, "CCSD(T)": -23.2}, "spread_across_methods_in_powers_of_ten": 2.1, "in_ωB97M-V": {"set_by": "the products' parting", "ΔH_kJ_per_mol": 529, "log10_of_the_prefactor_of_exp(−ΔH/RT)_per_s": 18.6}}}, "species": [{"species": "WOF4", "name": "tetrafluorooxotungsten", "formula": "F4OW", "spin": "singlet", "starts_relaxed": {"by the learned potential": 16, "by DFT, until clearly higher": 3}, "in_PBE0-D3(BJ)": {"bonds_to_the_centre": [{"ligand": "O", "count": 1, "distances_Å": {"W–O": 1.666}, "bond_order": 1.96, "relaxed_force_constant_N_per_m": 1038, "ligand's_intrinsic_charge_e": -0.49}, {"ligand": "F", "count": 4, "distances_Å": {"W–F": 1.843}, "bond_order": 0.77, "relaxed_force_constant_N_per_m": 486, "ligand's_intrinsic_charge_e": -0.45}], "angles_degrees": {"F–W–F": [86, 149], "F–W–O": [105]}, "centre's_charge_e": {"intrinsic": 2.3, "Bader": 3.28}, "dipole_moment_D": 0.4, "highest_filled_level_eV": -11.69, "orbital_gap_eV": 7.7, "zero_point_energy_kJ_per_mol": 34.0, "entropy_at_298_K_J_per_mol_K": 340, "strongest_harmonic_infrared_bands_[cm⁻¹,km/mol]": [[239, 43], [302, 13], [705, 451], [744, 46], [1106, 109]], "atoms_Å": "W 0.000 0.000 0.000; O -1.034 -1.286 0.222; F -0.773 1.410 0.900; F 1.381 -0.655 -1.030; F -0.579 0.834 -1.538; F 1.187 -0.078 1.408"}}, {"species": "WOF3", "name": "trifluorooxotungsten", "formula": "F3OW", "spin": "doublet", "⟨S²⟩_in_ωB97M-V": 0.752, "starts_relaxed": {"by the learned potential": 16, "by DFT, until clearly higher": 5}, "in_PBE0-D3(BJ)": {"bonds_to_the_centre": [{"ligand": "O", "count": 1, "distances_Å": {"W–O": 1.682}, "bond_order": 1.94, "relaxed_force_constant_N_per_m": 967, "ligand's_intrinsic_charge_e": -0.56}, {"ligand": "F", "count": 1, "distances_Å": {"W–F": 1.866}, "bond_order": 0.73, "relaxed_force_constant_N_per_m": 443, "ligand's_intrinsic_charge_e": -0.5}, {"ligand": "F", "count": 2, "distances_Å": {"W–F": 1.839}, "bond_order": 0.82, "relaxed_force_constant_N_per_m": 464, "ligand's_intrinsic_charge_e": -0.45}], "angles_degrees": {"F–W–F": [96, 134], "F–W–O": [103, 129]}, "centre's_charge_e": {"intrinsic": 1.96, "Bader": 2.79}, "centre's_intrinsic_spin_population": 0.89, "dipole_moment_D": 0.69, "highest_filled_level_eV": -7.03, "orbital_gap_eV": 3.8, "zero_point_energy_kJ_per_mol": 24.4, "entropy_at_298_K_J_per_mol_K": 348, "strongest_harmonic_infrared_bands_[cm⁻¹,km/mol]": [[159, 5], [204, 10], [664, 114], [704, 241], [1064, 135]], "atoms_Å": "W 0.000 0.000 0.000; O 0.522 -1.499 -0.556; F -1.706 0.537 0.531; F 0.068 1.055 -1.504; F 0.761 0.119 1.669"}}, {"species": "F", "name": "fluorine atom", "formula": "F", "smiles": "[F]", "spin": "doublet", "⟨S²⟩_in_ωB97M-V": 0.752}], "run_times": ["search over shapes, conformers and spins, with the learned potential OrbMol-v2, 2 runs (5 to 6 atoms): 21 to 22 s each on 4 vCPUs (AMD EPYC).", "PBE0-D3(BJ) relaxations and vibrations, in the DFT code, 3 runs (1 to 6 atoms): 4 to 1,344 s each on 4 vCPUs (AMD EPYC).", "single points in four functionals, with PBE0's charges and bond orders, in the DFT code, 3 runs (1 to 6 atoms): 3 to 112 s each on 4 vCPUs (AMD EPYC).", "PBE0 single points without and with spin–orbit coupling, in the DFT code, 3 runs (2 to 6 atoms): 3 to 37 s each on 4 vCPUs (AMD EPYC).", "CCSD(T) in a triple-zeta basis, and MP2 in a quadruple-zeta one, in the DFT code (6 atoms): 30 s on 16 vCPUs (AMD EPYC).", "CCSD(T) in a triple-zeta basis, and MP2 in a quadruple-zeta one, in the DFT code (5 atoms): 278 s on 8 vCPUs (AMD EPYC).", "CCSD(T) in a triple-zeta basis, and MP2 in a quadruple-zeta one, in the DFT code (1 atoms): 4 s on 4 vCPUs (AMD EPYC).", "PBE0-D3(BJ) single points of the two unrelaxed fragments, in the DFT code (5 atoms): 18 s on 4 vCPUs (AMD EPYC)."]}